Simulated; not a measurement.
{"formula": "Pd5TlSb", "space_group": "P4/mmm", "property": "band gap", "method": {"name": "HSE06, without phonons or spin–orbit coupling, but for the values that name the coupling", "program": "dft", "known_error": "In our tests HSE06 closed several narrow gaps, of up to 0.3 eV, and an optical one of 0.75 eV. A zero can also be false where the real crystal has a lower symmetry."}, "values": {"band_gap_eV": 0.0, "band_gap_with_spin_orbit_eV": 0.0}, "structure": {"cell": {"a": 4.097, "c": 7.354}, "sites": [["Pd", "1a", 0, 0, 0], ["Pd", "4i", 0, 0.5, 0.274], ["Tl", "1c", 0.5, 0.5, 0], ["Sb", "1b", 0, 0, 0.5]], "relaxed_in": "r²SCAN", "starting_structure": "a calculated one from the Open Quantum Materials Database"}, "ground_state": {"method": "r²SCAN", "program": "dft", "energy_above_hull_meV_per_atom": 0, "band_gap_eV": 0.0, "band_gap_with_spin_orbit_eV": 0.0, "magnetic_order": "none"}, "notes_on_the_results": {"notes": ["When HSE06 is made self-consistent with spin–orbit coupling, there is still no gap."]}, "run_times": {"this_property": ["HSE06 single point with band energies (7 atoms, 128 k-points, bands at 4 k-points): 15 s on 16 vCPUs (Intel Xeon).", "r²SCAN+SOC single point with band energies (7 atoms, 216 k-points, with a search for the band edges over many further k-points): 13 s on 16 vCPUs (Intel Xeon).", "HSE06+SOC single point with band energies (7 atoms, 128 k-points, bands at 3 k-points): 91 s on 16 vCPUs (Intel Xeon).", "Together these used 32 vCPU-minutes."]}}